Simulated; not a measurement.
{"formula": "SrRu(PO4)2", "space_group": "C2/m", "property": "phonon spectrum", "method": {"name": "harmonic phonons by finite displacements in r²SCAN", "program": "Our DFT code for the forces and phonopy 4.13 for the interpolation, with our own scripts for the force constants and sums", "known_error": "In our tests of r²SCAN, 11 of 136 crystals with a measured structure had an imaginary mode, and in 7 crystals whose lowest mode was at 20i to 73i cm⁻¹, VASP's lay within 9 cm⁻¹ of it."}, "notes": ["The force constants are from frozen waves at 8 distinct wavevectors, on a superlattice that is at least 9 Å across.", "Its magnetic state has less symmetry than its space group, as has any distortion that comes with it, which can split modes, and where it makes two kinds of one named point, the softer is listed.", "The LO–TO splitting is from Born charges and ε∞ found by perturbation theory in our DFT code with PBEsol+U, on the crystal as relaxed in PBEsol+U, with a U of 3.5 eV on Ru, so the longitudinal modes and the highest frequency are less sure than the rest.", "The zone's boundary is listed only where a wave doubles the cell.", "The dispersion's lines are in the reciprocal axes of the conventional cell, and run from Γ up to the wave that doubles the primitive cell. A point with * is interpolated, which is least sure for the lowest branches, and can make a real mode imaginary. At ζ = 0 the longitudinal modes have their shift for that direction. On a superlattice under 10 Å across, a low mode with * can be off by half or more, as one was in our test of HfVGe. The moments make some equivalent directions unlike. Each line is only one of those, and its indices don't say which.", "A negative frequency is an imaginary one.", "Wavevectors q are in the reciprocal axes of the conventional cell.", "The remaining notes are on the crystal's structure and ground state.", "r²SCAN can choose the wrong magnetic order, or give one to a crystal that really has none."], "caution": "Some of these results are doubtful; see the notes after them.", "structure": {"cell": {"a": 7.968, "b": 5.23, "c": 7.409, "beta": 94.17}, "sites": [["Sr", "2a", 0, 0, 0], ["Ru", "2c", 0, 0, 0.5], ["P", "4i", 0.3694, 0, 0.7122], ["O", "4i", 0.242, 0, 0.5458], ["O", "4i", 0.3013, 0, 0.8964], ["O", "8j", 0.019, 0.2568, 0.3015]], "relaxed_in": "r²SCAN", "starting_structure": "a calculated one, made by putting other elements into a structure from the Materials Project or the Crystallography Open Database and relaxing it with the learned potential PET-OMat"}, "values": {"has_imaginary_modes": true, "most_imaginary_frequency_cm-1": -45, "most_imaginary_at": "q = (1, 0, 1/2)", "highest_frequency_cm-1": 1184, "optical_frequencies_at_gamma_cm-1": [45, 96, 130, 161, 162, 171, 210, 216, 223, 245, 299, 310, 311, 377, 409, 439, 463, 475, 479, 503, 523, 560, 580, 660, 676, 911, 918, 928, 959, 976, 1000, 1112, 1184], "frequencies_at_zone_boundary_cm-1": {"q = (1, 0, 1/2)": [-45, 102, 105, 131, 138, 153, 162, 165, 200, 201, 216, 248, 256, 269, 300, 317, 318, 366, 387, 438, 483, 494, 548, 551, 566, 586, 647, 710, 914, 924, 964, 973, 977, 1098, 1124, 1147], "q = (0, 0, 1/2)": [-42, 57, 70, 78, 102, 127, 128, 169, 185, 210, 216, 230, 257, 288, 314, 317, 370, 414, 439, 465, 478, 493, 502, 524, 560, 580, 659, 697, 911, 920, 927, 958, 988, 999, 1182, 1183], "q = (1/2, 1/2, 0)": [22, 77, 92, 128, 130, 151, 160, 182, 221, 222, 242, 261, 267, 280, 289, 308, 336, 373, 408, 440, 481, 496, 505, 554, 573, 598, 648, 680, 911, 928, 938, 976, 982, 1092, 1134, 1141], "q = (1, 0, 0)": [40, 66, 118, 128, 132, 156, 159, 186, 194, 201, 215, 244, 248, 269, 302, 318, 324, 356, 405, 439, 476, 493, 548, 549, 564, 589, 660, 701, 914, 924, 965, 973, 975, 1105, 1127, 1143], "q = (1/2, 1/2, 1/2)": [69, 71, 85, 123, 124, 157, 166, 186, 207, 218, 245, 261, 268, 278, 288, 308, 337, 373, 408, 441, 479, 497, 506, 551, 562, 608, 653, 676, 911, 933, 937, 976, 978, 1075, 1138, 1146]}, "dispersion_cm-1": {"(ζ, 0, 0)": {"ζ = 0": [0, 0, 0, 45, 102, 130, 161, 162, 175, 216, 220, 223, 245, 299, 311, 340, 377, 411, 439, 463, 479, 480, 503, 551, 561, 580, 660, 676, 911, 928, 959, 960, 1000, 1088, 1115, 1184], "ζ = 1/2*": [41, 57, 80, 91, 116, 128, 160, 170, 176, 217, 219, 229, 244, 294, 301, 316, 363, 383, 434, 451, 467, 487, 521, 548, 552, 597, 672, 685, 917, 921, 957, 973, 982, 1102, 1119, 1165], "ζ = 1": [40, 66, 118, 128, 132, 156, 159, 186, 194, 201, 215, 244, 248, 269, 302, 318, 324, 356, 405, 439, 476, 493, 548, 549, 564, 589, 660, 701, 914, 924, 965, 973, 975, 1105, 1127, 1143]}, "(0, ζ, 0)": {"ζ = 0": [0, 0, 0, 78, 96, 130, 161, 163, 171, 209, 216, 223, 246, 299, 310, 362, 377, 409, 439, 475, 479, 487, 503, 523, 561, 581, 660, 676, 918, 928, 959, 976, 1000, 1063, 1112, 1184], "ζ = 1/2*": [11, 77, 109, 134, 140, 142, 184, 185, 198, 211, 259, 260, 268, 275, 294, 297, 358, 361, 410, 434, 481, 489, 521, 540, 570, 599, 665, 666, 916, 927, 943, 968, 999, 1075, 1125, 1152], "ζ = 2/3*": [-21, 62, 120, 140, 143, 160, 176, 190, 201, 215, 233, 245, 259, 286, 289, 308, 345, 347, 404, 447, 470, 484, 532, 541, 580, 596, 665, 678, 917, 918, 951, 973, 991, 1084, 1134, 1139], "ζ = 1": [40, 66, 118, 128, 132, 156, 159, 186, 194, 201, 215, 244, 248, 269, 302, 318, 324, 356, 405, 439, 476, 493, 548, 549, 564, 589, 660, 701, 914, 924, 965, 973, 975, 1105, 1127, 1143]}, "(0, 0, ζ)": {"ζ = 0": [0, 0, 0, 45, 96, 130, 161, 162, 199, 216, 220, 223, 245, 299, 311, 313, 377, 409, 439, 463, 479, 491, 503, 524, 561, 580, 660, 695, 911, 919, 928, 959, 988, 1000, 1177, 1184], "ζ = 1/4*": [-16, 35, 48, 61, 90, 132, 151, 164, 191, 215, 216, 226, 251, 293, 313, 315, 373, 412, 439, 464, 479, 492, 502, 524, 560, 580, 659, 696, 911, 919, 927, 958, 988, 1000, 1179, 1184], "ζ = 1/2": [-42, 57, 70, 78, 102, 127, 128, 169, 185, 210, 216, 230, 257, 288, 314, 317, 370, 414, 439, 465, 478, 493, 502, 524, 560, 580, 659, 697, 911, 920, 927, 958, 988, 999, 1182, 1183]}}, "density_of_states": {"bin_width_cm-1": 100, "percent_of_modes": [8, 16, 16, 9, 11, 11, 6, 0, 0, 14, 3, 6], "percent_imaginary": 0.4}, "mean_frequency_cm-1": null, "zero_point_energy_meV_per_atom": null, "vibrational_entropy_J_per_K_mol_atoms": null, "isochoric_heat_capacity_J_per_K_mol_atoms": null}, "ground_state": {"method": "r²SCAN", "program": "our DFT code", "energy_above_hull_meV_per_atom": 5, "magnetic_order": "antiferromagnetic"}, "notes_on_the_results": {"notes": ["There are imaginary modes at 2 of the 8 wavevectors that were calculated. The lowest calculated mode is 45i cm⁻¹ at q = (1, 0, 1/2). It has 71% of its kinetic energy on Sr and 28% on O, and moves the atoms mostly along b. Sr moves furthest. So the crystal would distort at 0 K, unless zero-point motion prevents it. Heat can make such a structure stable, which harmonic phonons can't show.", "The optical frequencies at Γ are without the shift of the longitudinal modes, which takes none above the highest.", "The sums over the modes don't count as values, since they need every mode to be real. With every imaginary mode, which is 0.4% of all, taken as a real one of the same size, the sums over the zone give a mean frequency of 477 cm⁻¹, a zero-point energy of 88.8 meV per atom, and at 298 K an entropy of 17.5 and a heat capacity of 16.5 J/(K·mol of atoms). The lowest gap in the spectrum runs from 614 to 647 cm⁻¹.", "The forces are those of its calculated antiferromagnetic order at 0 K.", "The remaining notes are on the crystal's structure and ground state.", "Without a U, the gap in r²SCAN of a compound with moments on an open d shell can be several times too narrow.", "The ground state leaves out spin–orbit coupling, which is strong on Ru, and can change or remove the moments, and with them the order and any gap."]}, "run_times": {"this_property": ["Our DFT code, r²SCAN single point, 178 runs (spin-polarised): from 23 s (24 atoms, 240 k-points) to 4.7 min (48 atoms, 120 k-points) on 16 vCPUs, summing to 6.0 h.", "Our DFT code, PBEsol+U single point, 3 runs (24 atoms, spin-polarised): from 9 s (36 k-points) to 25 s (128 k-points) on 16 vCPUs (Intel Xeon), summing to 45 s.", "Our DFT code, PBEsol+U single point, 2 runs (24 atoms, 16 k-points, spin-polarised, light settings): 13 to 15 s each on 4 vCPUs (Intel Xeon).", "Our DFT code, PBEsol+U search for the lowest filling of the orbitals, 2 runs (24 atoms, 12 k-points, spin-polarised, light settings): 12 to 76 s each on 4 vCPUs (Intel Xeon).", "Our DFT code, PBEsol+U relaxation (24 atoms, 36 k-points, spin-polarised, 8 steps): 32 s on 16 vCPUs (Intel Xeon).", "Our DFT code, PBEsol+U single point with band energies, 3 runs (24 atoms, 128 k-points, spin-polarised): from 39 s (bands at 30 k-points) to 75 s (bands at 134 k-points) on 16 vCPUs (Intel Xeon), summing to 2.7 min.", "Our DFT code, PBEsol+U DFPT permittivity and Born charges with their ground state (24 atoms, 60 k-points, further k-points of its own for the field's response, spin-polarised): 58 s on 16 vCPUs (Intel Xeon).", "phonopy, phonon spectrum and thermal properties from given force constants (12 atoms): 7 s on 4 vCPUs (AMD EPYC).", "phonopy, phonon density of states from given force constants (12 atoms): 3 s on 4 vCPUs (AMD EPYC).", "phonopy, phonon dispersion from given force constants (12 atoms): 1 s on 4 vCPUs (AMD EPYC).", "Together these used 97 vCPU-hours."]}}